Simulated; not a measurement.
{"formula": "CsTi2Cl7", "space_group": "P2_1/m", "property": "altermagnetism and spin splitting", "method": {"name": "r²SCAN+U+rVV10 (U = 1.4 eV on Ti)", "program": "dft", "known_error": "Its classing of a given order agreed with a second analysis for all 137 antiferromagnets in our tests, so it is as sure as the calculated order and structure."}, "notes": ["The remaining notes are on the crystal's structure and ground state.", "In our tests on five chlorides and bromides, the gap in r²SCAN with a U was up to 1.5 eV too narrow.", "r²SCAN+U+rVV10 can choose the wrong magnetic order, or give one to a crystal that really has none.", "A U can give moments to a compound with one d electron that really has none, as it does the metal SrVO₃, and VO₂, whose ions really pair."], "caution": "The crystal's structure or ground state is in some doubt; see the notes after the results.", "structure": {"cell": {"a": 6.27, "b": 11.711, "c": 7.209, "beta": 90.96}, "sites": [["Cs", "2e", 0.0585, 0.25, 0.3627], ["Ti", "4f", 0.4054, 0.1102, 0.8546], ["Cl", "2e", 0.1062, 0.25, 0.8644], ["Cl", "2e", 0.5621, 0.25, 0.6363], ["Cl", "2e", 0.5544, 0.25, 0.0891], ["Cl", "4f", 0.2503, 0.004, 0.6264], ["Cl", "4f", 0.2647, 0.5006, 0.1132]], "relaxed_in": "r²SCAN+U+rVV10 (U = 1.4 eV on Ti)", "starting_structure": "a calculated one from the Materials Project"}, "values": {"is_altermagnet": false, "largest_spin_moment_within_a_sphere_μB": 0.79, "best_other_order_less_best_altermagnet_meV_per_magnetic_atom": -5.8}, "ground_state": {"method": "r²SCAN+U+rVV10", "program": "dft", "energy_above_hull_meV_per_atom": 7, "magnetic_order": "antiferromagnetic"}, "notes_on_the_results": {"notes": ["In the calculated order, spins are parallel out to 3.27 Å, and opposed in all of the Ti–Ti pairs at 3.52 Å. The real crystal's pattern can be another.", "It isn't an altermagnet, since an inversion takes one spin's atoms to the other's, which makes the two spins' bands the same at every k-point. Of the orders that were searched, the best altermagnet lies 5.8 meV per Ti higher. That compares the best order of each sort on the structure and k-points of the search's rougher runs, and so leaves out what each gains by relaxing.", "The remaining notes are on the crystal's structure and ground state.", "The crystal lies 7 meV per atom above another structure of this formula, a measured one (COD 1540763) in space group P2/c."]}}